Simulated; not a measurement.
{"formula": "AcUHfO6", "space_group": "P-31c", "property": "refractive index and optical absorption", "method": {"name": "r²SCAN+U by independent particles, moved to HSE06's gap, without excitons, local fields, phonons or spin–orbit coupling", "program": "dft", "known_error": "We have no test on magnets, and in our tests on 54 other crystals with direct gaps over 1.2 eV, it missed the refractive index measured below the gap by 3% on average."}, "notes": ["In a magnet one shift for all transitions is crude, and those within an ion's own shell, which colour many such crystals, are missing. With uranium, spin–orbit coupling could lower the edge by anything from almost nothing to about 1.2 eV, and no value from this spectrum is corrected for that. If p, d or f levels of uranium form a band edge, spin–orbit coupling mixes them, which can brighten a weak or forbidden transition, though not one that parity forbids, and can shrink the spread between polarisations. r²SCAN+U misplaces the f levels of uranium, so the transitions from or to them are unreliable.", "Spin–orbit coupling, which is left out, splits a partly filled f shell, and may change the gap and this spectrum markedly.", "The onsets share the error of HSE06's gap. We have no test on such magnets, and in our tests on four magnetic dioxides of actinides HSE06 missed the measured gap by 0.3 eV on average.", "Coordinates of k are in the reciprocal axes of the conventional cell.", "The remaining notes are on the crystal's structure and ground state.", "The ground state's moments on uranium are the spins alone, without the orbital moments that spin–orbit coupling brings. The real moments on uranium, and their order, may be quite different, or they may vanish.", "In our tests on UO₂, CeO₂ and CeF₃, the gap in r²SCAN+U was about 1 to 3 eV too narrow (against the measured gaps in Chen and Kaltsoyannis, J. Phys. Chem. C 126, 11426, 2022; Lukens et al., Chemical Science, 2023; and Itoh et al., Journal of Luminescence, 2009).", "With spin–orbit coupling a gap in r²SCAN+U is usually too narrow, so it needn't be nearer the real one than the gap without.", "r²SCAN+U can choose the wrong magnetic order, or give one to a crystal that really has none."], "caution": "Some of these results are doubtful; see the notes after them.", "values": {"refractive_index_at_long_wavelengths": 1.96, "electronic_permittivity": 3.83, "refractive_index_at_589_nm": 1.99, "refractive_index_at_589_nm_by_polarisation": {"across c": 2.03, "along c": 1.9}, "birefringence_at_long_wavelengths": 0.119, "birefringence_at_589_nm": 0.129, "abbe_number": 39, "onset_of_direct_absorption_at_1_per_μm_eV": 4.05, "onset_above_band_gap_eV": 0.19, "onset_of_direct_absorption_at_10_per_μm_eV": 5.63, "direct_absorption_at_589_nm_per_μm": 0, "efficiency_of_an_ideal_solar_cell_0.5_μm_thick_by_direct_absorption_percent": 0.0}, "structure": {"cell": {"a": 5.686, "c": 10.419}, "sites": [["Ac", "2b", 0, 0, 0], ["U", "2c", "1/3", "2/3", 0.25], ["Hf", "2d", "2/3", "1/3", 0.25], ["O", "12i", 0.0084, 0.3704, 0.6432]], "relaxed_in": "r²SCAN+U (U = 1 eV on uranium)", "starting_structure": "a calculated one from the Alexandria database"}, "ground_state": {"method": "r²SCAN+U", "program": "dft", "energy_above_hull_meV_per_atom": 60, "magnetic_order": "ferromagnetic", "kind_of_order_is_decided_in_this_method": false}, "notes_on_the_results": {"notes": ["Every transition is moved up by 1.28 eV, which makes the least direct gap 3.87 eV, as in HSE06. That is also its band gap, to within 0.02 eV.", "The transition across r²SCAN+U's least direct gap, at a point near k = (0.26, 0, 0), is forbidden or nearly so: its Kane energy 2|p|²/m is under 0.01 eV. The first transition at that point whose mean Kane energy is 1 eV or more lies 2.38 eV higher.", "Some polarisation reaches 1 per μm at 4.03 eV, but from 4.10 to 5.36 eV none does, and only at 5.42 eV do they all. By axis, it is first reached at 4.03 eV across c and 5.42 eV along c. In between, the strongest absorption falls back to 0.00 per μm, at 4.79 eV.", "Up to 11 eV, the mean ε₂, smoothed by 0.1 eV, has peaks of 3.5 at 6.3 eV and 4.9 at 8.6 eV.", "A weaker band lies below the main absorption, and the onset at 1 per μm may be either's.", "The remaining notes are on the crystal's structure and ground state.", "The magnetic order is undecided, since the lowest states are too close to rank with confidence."]}, "run_times": {"this_property": ["HSE06 single point with band energies, 2 runs (18 atoms, 18 k-points, bands at 3 k-points, spin-polarised): 4.1 to 7.8 min each on 32 vCPUs (Intel Xeon).", "PBEsol+U single point, 2 runs (18 atoms, 12 k-points, spin-polarised): 17 to 22 s each on 4 vCPUs (Intel Xeon).", "PBEsol+U search for the lowest filling of the orbitals (18 atoms, 12 k-points, spin-polarised, light settings): 53 s on 4 vCPUs (Intel Xeon).", "r²SCAN+U single point with independent-particle optics, 2 runs (18 atoms, 196 k-points, spin-polarised): 48 s (1 k-point for the optics, 89 empty bands) and 15 min (118 empty bands, k·p interpolation between the k-points) on 16 vCPUs (Intel Xeon).", "Together these used 11 vCPU-hours."]}}